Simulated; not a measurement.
{"formula": "CsKPdBr4", "space_group": "Pmmm", "property": "band gap under pressure", "method": {"name": "r²SCAN+rVV10, from cells of slightly less and more volume with the shape and atoms relaxed, at 0 K", "program": "dft", "known_error": "In our tests of r²SCAN on nine mostly stiff crystals without moments, the gap's dE/d ln V was on average 1.0 eV from the measured one and its dE/dP 7 meV per GPa, though a soft crystal's error per GPa can be many times that."}, "notes": ["The remaining notes are on the crystal's structure and ground state.", "In our tests on compounds of Rh, Ir, Pd, Pt or Au with oxygen or a halogen, the gap in r²SCAN+rVV10 was typically 30 to 50% narrower than HSE06's, which may itself be too wide."], "structure": {"cell": {"a": 4.421, "b": 7.337, "c": 7.926}, "sites": [["Cs", "1a", 0, 0, 0], ["K", "1g", 0, 0.5, 0.5], ["Pd", "1d", 0.5, 0, 0.5], ["Br", "4v", 0.5, 0.2399, 0.2835]], "relaxed_in": "r²SCAN+rVV10", "starting_structure": "a calculated one from the Open Quantum Materials Database"}, "values": {"gap_slope_with_pressure_meV_per_GPa": -85.1, "gap_slope_with_log_volume_eV": 1.14, "least_direct_gap_slope_with_log_volume_eV": 1.14, "hydrostatic_bulk_modulus_GPa": 13.4}, "ground_state": {"method": "r²SCAN+rVV10", "program": "dft", "energy_above_hull_meV_per_atom": 26, "band_gap_eV": 1.47, "magnetic_order": "none"}, "notes_on_the_results": {"notes": ["With 2% less and more volume (steps of 0.02 in ln V), and the shape and atoms relaxed, the pressure changes by +0.28 and −0.25 GPa, which is a bulk modulus of 13.4 GPa. Each 1% of volume changes a by 0.40%, b by 0.28% and c by 0.32%.", "The r²SCAN+rVV10 gap changes by −23 meV when squeezed and by +22 meV when stretched, so dE/d ln V is 1.14 eV and dE/dP is −85.1 meV per GPa.", "The gap stays direct, so the least direct gap has nearly the same slope."]}, "run_times": {"this_property": ["r²SCAN+rVV10 relaxation in a fixed cell, 6 runs (7 atoms, 160 k-points): from 7 s (1 step) to 11 s (4 steps) on 16 vCPUs (Intel Xeon), summing to 51 s.", "r²SCAN+rVV10 single point with band energies, 3 runs (7 atoms, bands at 47 k-points): from 15 s (45 k-points) to 20 s (54 k-points) on 4 vCPUs (Intel Xeon), summing to 54 s.", "Together these used 17 vCPU-minutes."]}}